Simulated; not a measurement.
{"formula": "AgMg2F5", "space_group": "Cmcm", "property": "large polarons", "method": {"name": "r²SCAN, by Fröhlich's model and Feynman's solution of it, from the band masses, the Born charges and the vibrations at Γ", "program": "dft", "known_error": "In our tests on six simple semiconductors and halides, the electrons' coupling lay within 20% of the value that follows from measurements in five (listed by Devreese, arXiv:cond-mat/0004497) and was half of it in CuCl (whose measured phonon we took from memory), and holes, edges of d or f bands and compounds of Pb, Bi or Po weren't tested."}, "notes": ["Masses are in electron masses, at the polar phonons' energy from each band edge, and α is the Fröhlich coupling. The model leaves out short-range forces, which can trap a carrier whatever its α.", "Here k is in the reciprocal vectors of the cell that is given.", "The remaining notes are on the crystal's structure and ground state.", "r²SCAN puts Cu's and Ag's filled d levels too high, so such a compound's gap is typically 1 to 2 eV too narrow, and can close."], "caution": "Some of these results are doubtful; see the notes after them.", "structure": {"cell": {"a": 3.897, "b": 10.141, "c": 10.009}, "sites": [["Ag", "4c", 0, 0.0675, 0.25], ["Mg", "8f", 0, 0.357, 0.0604], ["F", "4c", 0, 0.308, 0.25], ["F", "8f", 0, 0.1759, 0.5348], ["F", "8f", 0, 0.4547, 0.6134]], "relaxed_in": "r²SCAN", "starting_structure": "a calculated one from the Alexandria database"}, "values": {"electron_frohlich_coupling": 3.59, "electron_polaron_binding_meV": 191, "electron_polaron_mass_m_e": 1.3, "hole_frohlich_coupling": 12.4, "hole_polaron_binding_meV": null, "hole_polaron_mass_m_e": null, "mean_longitudinal_polar_phonon_meV": 51}, "ground_state": {"method": "r²SCAN", "program": "dft", "energy_above_hull_meV_per_atom": 51, "magnetic_order": "none"}, "notes_on_the_results": {"notes": ["ε∞ is 2.24 and ε₀ is 5.91, and 1/ε∞ − 1/ε₀, as a mean over directions, is 0.277. The longitudinal polar modes that screen most lie between 16 and 71 meV. One mean stands for them only roughly.", "Electrons, at Γ: the conductivity mass is 0.58, and α uses ⟨√m⟩² = 0.58. Summed over the polar modes, α is 3.59, and with a mean phonon of 51 meV the length √(ħ/2mω) is 11.4 Å. The polaron is bound by 191 meV, and its mass is 1.3.", "Holes, at the zone-boundary point k = (0, 1, 0): the conductivity mass is 4.2, and α uses ⟨√m⟩² = 6.7. Summed over the polar modes, α is 12.43, and with a mean phonon of 50 meV the length √(ħ/2mω) is 3.4 Å. The polaron is bound by 967 meV, and its mass is 10000. With the band's anisotropy, the coupling is taken to add to the polaron's mass as α = 19.28 would in a round band. By direction and band, the masses run from about 1.8 to 140 or more, so one mass stands for them only roughly. The polaron's binding and mass count as no value, since so strongly coupled a carrier may well trap itself and hop, which a large polaron's model doesn't describe."]}, "run_times": {"this_property": ["r²SCAN DFPT Γ-point phonons, permittivity and Born charges with their ground state (16 atoms, 80 k-points, further k-points of its own for the field's response): 40 s on 16 vCPUs (AMD EPYC).", "r²SCAN single point with band energies, 4 runs (16 atoms, 48 k-points): from 11 s (bands at 7 k-points) to 19 s (bands at 56 k-points) on 4 vCPUs, summing to 59 s.", "Together these used 15 vCPU-minutes."]}}